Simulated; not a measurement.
{"step": "RhF6* + SiI3* → RhF5* + SiFI3*", "face": "MnP-type RhSi(011)", "about": "Part of a network of reactions for the thermal atomic layer deposition of RhSi on itself. The slab was cut from the crystal at rev-vdW-DF2's lattice (a = 5.570, b = 3.107, c = 6.393 Å), and is 7.0 Å thick, with its lowest 50% of atoms held and Si outermost. In rev-vdW-DF2 it had the lowest surface energy of 38 endings of 9 low-index faces that aren't polar, each in its smallest cell, at chemical potentials midway between those of the film's equilibria with its two neighbouring solids. In rev-vdW-DF2's tests of this slab with Cl, CO and an adatom, a finer k-mesh than the energies' moved an energy of adsorption by up to 0.02 eV (1.2%), and more held layers by 0.05 eV (3.8%), where the percentages are of those energies' mean size. The film is taken to be this form of the crystal, though it may grow in another, or be amorphous.", "method": "Plane-wave PAW DFT in our DFT code. rev-vdW-DF2 made the structures and vibrations, from starts that learned potentials proposed, and r²SCAN+rVV10, optB88-vdW and RPBE are single points on those structures. optB88-vdW is close kin to rev-vdW-DF2, so their agreement shows little, and RPBE has no dispersion, so it binds large fragments too weakly. A star marks what is adsorbed. Each fragment is alone in its cell on a clean face, where a film that grows is crowded and rough. Energies are electronic, with no zero-point energy unless they say so. The slab is Rh48Si48, with its lowest 48 atoms held, in a cell of 1.58 nm² by 25 Å, with a dipole correction. Its k-mesh is 2×2 shifted for structures and 2×2 shifted for energies, which are extrapolated from a Gaussian smearing of 0.2 eV. Each energy had a search for lower electronic states. rev-vdW-DF2's also tested for a magnet, and the other methods have spin only where it found one. Wavenumbers are with the slab held still, so by the reduced mass the stretch of a bond to one of its atoms is too low, by up to about half where that atom is much the lighter. Reactants and products are each at their lowest found, and apart, from runs that aren't among those timed here. For a metal complex that any cycle doses, a whole silane, H2, O2, O3 and N2O, that is only among the forms in which it lands from the gas. Atoms count as bonded within 1.22 times the sum of their covalent radii plus 0.1 Å, and hollows of different stacking aren't told apart.", "search": "The learned potential PET-MAD began 36 scans and 80 guesses with the bonds half made, and refined the lowest. Another learned potential climbed from 32 copies of the lowest tops. DFT tried 1 of the lowest paths, and a lower one may exist. Moves between sites and conformers are taken to be faster than the step. One calculator jumped between all these structures, which is the likely cause of any warning on its trajectory's energy.", "known_errors": ["Against 15 barriers of small molecules on Ru, Rh, Ir and NiAl, derived from measurements (three are those of functionals that match molecular beams, one of them RPBE), the mean absolute error was 0.41 eV (46% of the mean size) in rev-vdW-DF2, 0.50 (55%) in r²SCAN+rVV10, 0.35 (39%) in optB88-vdW and 0.16 (18%) in RPBE. On average rev-vdW-DF2 put the 7 from the gas 0.56 eV (77%) too low, the 5 splittings on the surface 0.29 eV (31%) too low and the 3 recombinations 0.28 eV (22%) too high. In rev-vdW-DF2, 29 differences between them of over 0.2 eV (0.87 on average) were 58% off, and 86% had the right sign. So rev-vdW-DF2 missed our pass mark (0.2 eV and 25%, with differences under 50% off and 85% right in sign). RPBE met it. Trends between faces are barely tested. No measured case had a halogen, a precursor or a large ligand, or was on Mo or a silicide.", "In all 26 whole reactions that were checked against tabulated enthalpies (of metal halides, carbonyls and RuO₄), all four methods put the way from the gaseous precursor to the film too far uphill, by a mean 1.6 to 1.9 eV a molecule (47% to 57% of the mean size). Their spread doesn't show this error, and how it's shared among the steps is unknown.", "A random 162 steps were searched again on PET-MAD alone, about three times as hard and from another seed. In rev-vdW-DF2 its top was over 0.1 eV lower (about 14% of a typical barrier) in 24, and that much higher in 11. Only 10 of the lower ones were converged saddles that lead to the products, and those were at most 0.5 eV lower.", "As a test of the program alone, VASP made r²SCAN+rVV10 single points on the same structures for 1099 steps of smaller fragments without spin. Its barriers differed from our DFT code's by a mean 0.004 eV (0.6% of their mean size), and by at most 0.03."], "outcome": "On the lowest proposed path DFT couldn't converge this step's saddle, so the barrier is only an estimate, which may be too high or too low. The top is no stationary point: DFT relaxed it with its reacting coordinates held where PET-MAD's path was highest, and with springs on any other bond within the adsorbate that was about to part. ", "in_rev-vdW-DF2": {"apart": {"RhF6*": "F to 1 Si (×2); F to 1 Rh", "RhF5*": "Rh to 1 Rh and 2 Si; F to 1 Si (×2); F to 1 Rh", "SiFI3*": "I to 1 Rh; I to 1 Si"}, "at_the_top": {"bonds_to_the_slab_Å": {"F2–Rh(s)": [2.29], "F4–Si(s)": [1.76], "F6–Si(s)": [1.83], "F7–Si(s)": [1.69], "Si9–Rh(s)": [2.35], "I10–Si(s)": [2.75], "I11–Si(s)": [2.77], "I11–Rh(s)": [2.91]}, "own_bonds_Å": {"Rh1–F2": 1.98, "Rh1–F3": 1.89, "Rh1–F4": 2.27, "Rh1–F5": 1.89, "Rh1–F7": 2.23, "F6–Si9": 2.01, "I8–Si9": 2.48, "Si9–I10": 2.7, "Si9–I11": 3.01}, "bader_charge_e": -2.52, "bader_charges_e": {"Rh1": 1.38, "F2": -0.58, "F3": -0.56, "F4": -0.84, "F5": -0.53, "F6": -0.89, "F7": -0.83, "I8": -0.33, "Si9": 1.19, "I10": -0.29, "I11": -0.24}, "work_function_eV": {"clean": 4.84, "with_it": 5.65}, "d_band_centre_of_the_bonded_atoms_when_clean_eV": -2.07, "largest_move_of_a_slab_atom_Å": 0.46, "wavenumbers_cm-1": "128i 22i 24 28 46 49 54 61 61 73 75 81 95 110 116 125 146 161 173 178 186 227 247 255 266 325 370 391 397 437 500 579 598", "structure_Å": "Rh1 0.00 0.00 2.53; F2 0.07 1.61 1.37; F3 -1.80 0.36 2.99; F4 -0.92 -1.74 1.41; F5 0.84 1.07 3.83; F6 -0.76 -3.98 2.05; F7 2.07 -0.49 1.88; I8 -3.21 -2.84 3.78; Si9 -2.72 -4.36 1.88; I10 -1.92 -6.74 2.88; I11 -5.59 -5.27 2.06; Rh(s) 1.39 1.71 -0.50; Si(s) -0.44 -3.15 0.45; Si(s) 2.09 -0.53 0.19; Rh(s) -2.46 -4.29 -0.46; Si(s) -1.71 -6.52 0.15; Rh(s) -6.63 -5.85 -0.59; Si(s) -6.40 -3.51 0.08"}}, "notes": ["SiI3* has no energy, as it relaxed to SiI2* + I*.", "RhF6* is taken as it lands from the gas, with no full bond from its Rh to the slab. A form with one may be much lower, and may be the one in which it lands on another face.", "SiFI3* is taken as it lands from the gas, with no full bond from its Si to the slab. A form with one may be much lower, and may be the one in which it lands on another face.", "Past the top further bonds part, to give RhF5* + SiFI2* + I*, so the path doesn't end at the equation's products, and any backward rate follows only from detailed balance."], "run_times": ["a search for a fragment's poses with the learned potential PET-MAD (103 atoms): 1,405 s on 16 vCPUs (AMD EPYC).", "a search for a step's saddles with the learned potential PET-MAD (107 atoms): 2,641 s on 16 vCPUs (AMD EPYC).", "rev-vdW-DF2 search for a saddle and its ends in our DFT code, with the learned potential PET-MAD choosing the steps (107 atoms): 5,419 s on 16 vCPUs (AMD EPYC).", "rev-vdW-DF2 relaxation of a slab in our DFT code (96 atoms): 34 s on 16 vCPUs (AMD EPYC).", "rev-vdW-DF2 single point on a slab in our DFT code, with a search for lower electronic states, 3 runs (96 to 107 atoms): 30 to 356 s each on 16 vCPUs (AMD EPYC).", "r²SCAN+rVV10 single point on a slab in our DFT code, with a search for lower electronic states, 2 runs (96 to 107 atoms): 138 to 268 s each on 16 vCPUs (AMD EPYC, Intel Xeon).", "optB88-vdW single point on a slab in our DFT code, with a search for lower electronic states, 2 runs (96 to 107 atoms): 26 to 56 s each on 16 vCPUs (AMD EPYC).", "RPBE single point on a slab in our DFT code, with a search for lower electronic states, 2 runs (96 to 107 atoms): 19 to 53 s each on 16 vCPUs (AMD EPYC).", "searches for saddles and their ends with a learned potential, and not DFT (107 atoms): 15 s on one shared H100.", "rev-vdW-DF2 force constants of an adsorbate by finite differences in our DFT code, 2 runs (107 atoms): 641 to 820 s each on 16 vCPUs (AMD EPYC)."]}